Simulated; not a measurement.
{"fragment": "Cu(acac)2", "formula": "CuC10H14O4", "covered_by": "CH3CH(CH2)CH3*, 5 in the cell, or 2.7 a nm²", "abbreviations": {"CH3CH(CH2)CH3": "isobutyl, C4H9", "acac": "acetylacetonate, C5H7O2"}, "face": "θ-CuAl₂(001)", "about": "Part of a network of reactions for the thermal atomic layer deposition of CuAl2 on itself. The slab was cut from the crystal at rev-vdW-DF2's lattice (a = 6.044, c = 4.870 Å), and is 7.1 Å thick, with its lowest 55% of atoms held and Al outermost. In rev-vdW-DF2 it had the lowest surface energy of 29 endings of 9 low-index faces that aren't polar, each in its smallest cell, at chemical potentials midway between those of the film's equilibria with its two neighbouring solids. In rev-vdW-DF2's tests of this slab with Cl, CO and an adatom, a finer k-mesh than the energies' moved an energy of adsorption by up to 0.07 eV (5.8%), a wider cell (where the site was the same) by 0.02 eV (1.8%), and more held layers by 0.10 eV (8.0%), where the percentages are of those energies' mean size. The film is taken to be this form of the crystal, though it may grow in another, or be amorphous.", "method": "Plane-wave PAW DFT in our DFT code. rev-vdW-DF2 made the structures and vibrations, from starts that learned potentials proposed, and r²SCAN+rVV10, optB88-vdW and RPBE are single points on those structures. optB88-vdW is close kin to rev-vdW-DF2, so their agreement shows little. RPBE has no dispersion, so it binds large fragments too weakly, to the slab and to each other. A star marks what is adsorbed. Energies are electronic, with no zero-point energy unless they say so. PET-MAD ran with D3 dispersion. The slab is Al80Cu30, with its lowest 60 atoms held, in a cell of 1.83 nm² by 25 Å, with a dipole correction. Its k-mesh is 2×2 shifted for structures and 3×3 for energies, which are extrapolated from a Gaussian smearing of 0.2 eV. Each energy had a search for lower electronic states. rev-vdW-DF2's also tested for a magnet, and the other methods have spin only where it found one. In a bond or a structure the slab's atoms are marked (s) and the layer's (l), and z is from the slab's highest atom under the layer alone. Atoms count as bonded within 1.22 times the sum of their covalent radii plus 0.1 Å, and hollows of different stacking aren't told apart. Wavenumbers are with the slab held still, so by the reduced mass the stretch of a bond to one of its atoms is too low, by up to about half where that atom is much the lighter. The layer is held still too, so the stretch of a heavy atom's bond to one of its light atoms can be several times too low. The layer's copies are spectators, and whatever the equation names is added to them. Every structure has that same count, which stay whole on the slab but are arranged anew, and its energy is taken against the layer alone, as its own search arranged it, which needn't be the lowest way. What is added can squeeze the spectators into the rest of a small cell, which can cost more than on a wide face at this coverage. Only a metal atom that is added, bare or in a complex, may bond to spectators, and not if one of its ligands is their like. Any other bond to one counts as another species, and so as another step. Whether such a layer would form, or last at a process's temperature, isn't tested here.", "the_layer_alone_in_rev-vdW-DF2": {"copies_by_their_bonds": {"C to 1 Al": 5}}, "known_errors": ["Against 9 binding energies of H, O and small molecules on Ru, Rh and Ir, derived from measurements, the mean absolute error was 0.33 eV (29% of the mean size) in rev-vdW-DF2, 0.49 (43%) in r²SCAN+rVV10, 0.33 (29%) in optB88-vdW and 0.29 (25%) in RPBE. In rev-vdW-DF2, all of them were too strong. RPBE's error is mostly that of NH₃ and two alkanes, which it binds too weakly or not at all. In rev-vdW-DF2, 7 differences between them of over 0.2 eV (0.61 on average) were 25% off, and 100% had the right sign. So rev-vdW-DF2 missed our pass mark (0.2 eV and 25%, with differences under 50% off and 85% right in sign). Trends between faces are barely tested. No measured case had a halogen, a precursor or a large ligand, or was on Mo or a compound.", "In all 26 whole reactions that were checked against tabulated enthalpies (of metal halides, carbonyls and RuO₄), all four methods put the way from the gaseous precursor to the film too far uphill, by a mean 1.6 to 1.9 eV a molecule (47% to 57% of the mean size). Their spread doesn't show this error, and how it's shared among the steps is unknown.", "That check is of clean faces. Among spectators only two values were checked, water's binding among O on Ru and CO's barrier to burning among O on Rh (with 0.44 of a layer, against the measured 0.5), and the mean absolute error was 0.18 eV (20% of the mean size) in rev-vdW-DF2, 0.33 (37%) in r²SCAN+rVV10, 0.18 (21%) in optB88-vdW and 0.27 (30%) in RPBE. These are too few for a pass.", "A lower arrangement may exist. A fragment that is no step's reactant has seldom had such a start.", "Of 161 random states and tops on covered faces, a search twice as long from another seed found one lower by over 0.1 eV for 29 (18%), by 1.12 eV at most, and only a higher one for 25. It found one for 1 of the 2 that had none.", "In 14 random cases with no spin in the narrower cells, VASP's r²SCAN+rVV10 gave the saddles' heights over their two ends within 0.008 eV of this program's on average (1.0% of their mean size), and 0.04 eV at worst."], "search": "The learned potential PET-MAD relaxed 56 starts, and then 32 changes to the lowest. The starts brought the free molecule down onto the layer or into a hole in it, or took its poses from the clean face, so a lower form may lie behind a barrier. One more had DFT's state on the clean face, held while the spectators settled. Some were set aside, as it broke up (7 starts). Another learned potential relaxed the lowest again. DFT relaxed 7 of the proposed structures. The given state is from one that was taken from the path of a step.", "reaction": "Cu(acac)2(g) → Cu(acac)2*", "its_energy_eV": {"covered": {"rev-vdW-DF2": -4.41, "r²SCAN+rVV10": -4.62, "optB88-vdW": -4.91, "RPBE": -0.36, "range": "4.55 eV, 127% of their mean size (0.50 eV without RPBE)", "signs": "agree"}, "clean": {"rev-vdW-DF2": -4.62, "r²SCAN+rVV10": -4.73, "optB88-vdW": -4.96, "RPBE": -2.21}}, "rise_from_the_clean_face_eV": {"rev-vdW-DF2": 0.22, "r²SCAN+rVV10": 0.11, "optB88-vdW": 0.05, "RPBE": 1.84, "range": "1.79 eV, 323% of their mean size (0.17 eV without RPBE)", "signs": "agree"}, "entrance": "PET-MAD pressed the molecule through the layer onto the slab and lifted it off in several ways, and DFT relaxed only the highest point of the lowest one or two, with the height of its centre held and springs that keep its bonds from stretching far, which can raise it. A point whose layer then moved by over 0.8 Å is passed over, so the easiest way in may be lower. It lay 7.0 Å from the slab, and at -0.09 eV against the free molecule in rev-vdW-DF2. So no clear barrier over the gas was seen, but the potential may hide one further in. The layer moved by up to 0.5 Å in that relaxation, so a point further in may lie higher.", "in_rev-vdW-DF2": {"bonded": "Cu to 4 Al and 1 Cu; C to 1 Al; O to 2 Al; O to 1 Al (×3)", "bonded_on_the_clean_face": "Cu to 4 Al and 1 Cu; O to 1 Al (×3); C to 1 Al; O to 2 Al", "bonds_to_the_slab_Å": {"Cu1–Cu(s)": [2.37], "Cu1–Al(s)": [2.52, 2.57, 2.63, 2.92], "C6–Al(s)": [2.13], "O7–Al(s)": [1.82, 1.91], "O15–Al(s)": [1.83], "O21–Al(s)": [1.83], "O29–Al(s)": [1.92]}, "own_bonds_Å": {"C2–C6": 1.52, "C6–O7": 1.52, "C6–C8": 1.49, "C8–C10": 1.35, "C10–C11": 1.49, "Cu1–O15": 2.08, "C10–O15": 1.37, "C16–C20": 1.5, "C20–O21": 1.29, "C20–C22": 1.41, "C22–C24": 1.39, "C24–C25": 1.49, "Cu1–O29": 2.11, "C24–O29": 1.32}, "bader_charge_e": -3.48, "bader_charges_e": {"Cu1": 0.02, "C2": 0.01, "C6": -0.18, "O7": -1.43, "C8": -0.04, "C10": 0.49, "C11": 0.04, "O15": -1.33, "C16": 0.0, "C20": 0.72, "O21": -1.36, "C22": -0.03, "C24": 0.66, "C25": 0.02, "O29": -1.32}, "work_function_eV": {"the_layer_alone": 4.11, "with_it": 3.67}, "to_the_nearest_spectators_Å": ["H3–H(l) 2.10", "H14–H(l) 2.25", "C22–H(l) 2.56"], "structure_Å": "Cu1 0.00 0.00 0.85; C2 -4.58 -2.26 2.21; H3 -4.87 -2.96 3.00; H4 -5.44 -2.15 1.52; H5 -4.37 -1.28 2.68; C6 -3.32 -2.76 1.50; O7 -2.90 -1.63 0.58; C8 -2.29 -2.95 2.55; H9 -2.65 -3.43 3.46; C10 -1.02 -2.51 2.55; C11 -0.08 -2.56 3.71; H12 -0.54 -3.06 4.57; H13 0.22 -1.54 4.01; H14 0.84 -3.10 3.43; O15 -0.47 -1.94 1.43; C16 3.97 -1.72 2.91; H17 4.68 -1.88 2.07; H18 3.54 -2.71 3.14; H19 4.52 -1.35 3.79; C20 2.90 -0.78 2.47; O21 2.22 -1.11 1.43; C22 2.66 0.42 3.17; H23 3.20 0.54 4.11; C24 1.88 1.50 2.76; C25 1.80 2.75 3.57; H26 0.75 2.99 3.78; H27 2.20 3.59 2.97; H28 2.36 2.68 4.51; O29 1.23 1.54 1.61; Cu(s) 0.15 -0.30 -1.50; Al(s) -1.59 1.31 -0.61; Al(s) 1.61 1.66 -0.27; Al(s) -1.23 -2.06 -0.24; Al(s) 2.04 -1.75 -0.28; Al(s) -3.56 -4.17 -0.08; Al(s) -4.14 -1.05 -0.61; H(l) -5.78 -4.07 4.54; H(l) 2.37 -4.74 3.63; H(l) 4.75 1.89 3.05"}, "doubts": ["Some of these results are doubtful; see the notes after them."], "notes_on_the_results": {"doubts": ["Cu(acac)2*, with the layer, moves an atom of the slab by about 0.76 Å, so it doesn't simply lie on the face as that was cut.", "On PET-MAD 7 of 56 starts of Cu(acac)2* broke up, so it may split where it reaches the slab, as most of those starts put it in a ready hole in the layer. Its state is only the lowest that stayed whole.", "Cu(acac)2* on the clean face moves an atom of the slab by 0.89 Å, so it doesn't simply lie on the face as that was cut.", "On PET-MAD 29 of 64 starts of Cu(acac)2* on the clean face broke up, so it may split as it lands. Its state is only the lowest that stayed whole."]}, "run_times": ["a search for a fragment's layers with the learned potential PET-MAD (266 atoms): 10,090 s on 16 vCPUs (AMD EPYC).", "anneals by molecular dynamics, and relaxations with a learned potential, and not DFT (175 atoms): 129 s on one shared H100.", "relaxations with a learned potential, and not DFT, 2 runs (175 to 204 atoms): 1 to 2 s each on one shared H100.", "rev-vdW-DF2 relaxation of a slab in our DFT code, 12 runs (175 to 204 atoms): 218 to 1,498 s each on 16 vCPUs (AMD EPYC, Intel Xeon).", "rev-vdW-DF2 single point on a slab in our DFT code, with a search for lower electronic states, 4 runs (175 atoms): 63 to 397 s each on 16 vCPUs (AMD EPYC, Intel Xeon).", "a search for a fragment's poses with the learned potential PET-MAD (139 atoms): 1,261 s on 16 vCPUs (AMD EPYC).", "a search for a fragment's poses among spectators with the learned potential PET-MAD (204 atoms): 5,554 s on 16 vCPUs (Intel Xeon).", "a search for spectators' places around a held fragment with the learned potential PET-MAD (204 atoms): 696 s on 16 vCPUs (Intel Xeon).", "r²SCAN+rVV10 single point on a slab in our DFT code, with a search for lower electronic states, 2 runs (175 atoms): 303 to 445 s each on 16 vCPUs (AMD EPYC, Intel Xeon).", "optB88-vdW single point on a slab in our DFT code, with a search for lower electronic states, 2 runs (175 atoms): 106 to 298 s each on 16 vCPUs (AMD EPYC, Intel Xeon).", "RPBE single point on a slab in our DFT code, with a search for lower electronic states, 2 runs (175 atoms): 142 to 333 s each on 16 vCPUs (AMD EPYC, Intel Xeon).", "rev-vdW-DF2 single point on a slab in our DFT code, with a search for lower electronic states, 3 runs (175 to 204 atoms): 174 to 666 s each on 32 vCPUs (AMD EPYC).", "rev-vdW-DF2 force constants of an adsorbate by finite differences in our DFT code, 5 runs (204 atoms): 810 to 3,297 s each on 16 vCPUs (AMD EPYC, Intel Xeon).", "r²SCAN+rVV10 single point on a slab in our DFT code, with a search for lower electronic states, 2 runs (204 atoms): 144 to 522 s each on 32 vCPUs (AMD EPYC).", "optB88-vdW single point on a slab in our DFT code, with a search for lower electronic states, 2 runs (204 atoms): 47 to 1,807 s each on 32 vCPUs (AMD EPYC, Intel Xeon).", "RPBE single point on a slab in our DFT code, with a search for lower electronic states, 2 runs (204 atoms): 35 to 462 s each on 32 vCPUs (AMD EPYC).", "rev-vdW-DF2 relaxation with a molecule's height held in our DFT code, with the learned potential PET-MAD choosing the steps, 2 runs (204 atoms): 1,714 to 2,790 s each on 16 vCPUs (Intel Xeon).", "a run of our DFT code that needed more memory (175 atoms): 346 s on 16 vCPUs (AMD EPYC)."]}